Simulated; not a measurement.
{"formula": "Ti4MoBi", "space_group": "C2/m", "property": "plasma frequency and Fermi velocity", "method": {"name": "r²SCAN", "program": "The DFT code and BoltzTraP2 26.3.1", "known_error": "In our tests on 28 metals, its plasma frequencies missed the measured ones by 13% in the median and were mostly too high, most of all in the magnets Fe and FeSn, at 1.7 and 2.6 times the measured."}, "notes": ["BoltzTraP2 interpolated the bands from 516 irreducible k-points. The sums over the Fermi surface are at 300 K, without spin–orbit coupling. The plasma frequency is Drude's, unscreened. All electrons are taken to have one mean free path λ, which isn't calculated. Correlations that make electrons heavier are left out."], "structure": {"cell": {"a": 10.214, "b": 3.462, "c": 6.36, "beta": 108.72}, "sites": [["Ti", "4i", 0.3337, 0, 0.6915], ["Ti", "4i", 0.3372, 0, 0.1481], ["Mo", "2a", 0, 0, 0], ["Bi", "2c", 0, 0, 0.5]], "relaxed_in": "r²SCAN", "starting_structure": "a calculated one from the Alexandria database"}, "values": {"plasma_frequency_eV": 2.55, "rms_fermi_velocity_1e5_m_per_s": 2.84, "resistivity_times_mean_free_path_1e-16_ohm_m2": 22.9, "lowest_plasma_frequency_eV": 1.79, "highest_plasma_frequency_eV": 3.24, "resistivity_times_mean_free_path_along_best_axis_1e-16_ohm_m2": 14.1, "resistivity_times_mean_free_path_along_worst_axis_1e-16_ohm_m2": 42.1}, "ground_state": {"method": "r²SCAN", "program": "dft", "energy_above_hull_meV_per_atom": 38, "magnetic_order": "none"}, "notes_on_the_results": {"notes": ["The plasma frequency is 3.24 eV along b, 2.41 at 22° from [101] and 1.79 at 6° from [10−1], with a root mean square of 2.55. On their own k-mesh, these sums have 0.55 states per eV and atom at the Fermi level.", "The resistivity times λ is 14.1 × 10⁻¹⁶ Ω m² along b, 27.7 at 18° from [101] and 42.1 at 9° from [10−1], with a harmonic mean of 22.9."]}, "run_times": {"this_property": ["r²SCAN single point with band energies, 3 runs (6 atoms, 450 k-points): from 8 s (bands at 221 k-points) to 10 s (bands at 320 k-points) on 16 vCPUs (AMD EPYC), summing to 28 s.", "BoltzTraP2, band interpolation and Boltzmann transport, 2 runs (6 atoms, 5 bands): 3 s (221 irreducible k-points) and 3 s (516 irreducible k-points) on 4 vCPUs (AMD EPYC).", "Together these used 7.9 vCPU-minutes."]}}